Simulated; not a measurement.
{"formula": "Sc6SeS3", "space_group": "P2_1/m", "property": "magnetic moments under pressure", "method": {"name": "r²SCAN, from cells of slightly less and more volume with the shape and atoms relaxed, at 0 K", "program": "dft", "known_error": "In our tests of r²SCAN on three strongly magnetic metals, the net moment's fall with pressure was within 12% of the measured one in two of them, but three times too small in YFe₂, and in 29 crystals whose d ln m/d ln V was 1 or more, another meta-GGA found no magnetic order in half, and typically differed by a factor of two in the rest."}, "caution": "The crystal's structure or ground state is in some doubt; see the notes after the results.", "structure": {"cell": {"a": 10.696, "b": 3.619, "c": 11.145, "beta": 114.48}, "sites": [["Sc", "2e", 0.0323, 0.25, 0.3982], ["Sc", "2e", 0.2513, 0.25, 0.7647], ["Sc", "2e", 0.407, 0.25, 0.5674], ["Sc", "2e", 0.4356, 0.25, 0.1212], ["Sc", "2e", 0.7714, 0.25, 0.7301], ["Sc", "2e", 0.8911, 0.25, 0.0522], ["Se", "2e", 0.7897, 0.25, 0.4348], ["S", "2e", 0.0228, 0.25, 0.7753], ["S", "2e", 0.4128, 0.25, 0.3411], ["S", "2e", 0.652, 0.25, 0.0605]], "relaxed_in": "r²SCAN", "starting_structure": "a calculated one from the Alexandria database"}, "values": {"log_moment_slope_with_log_volume": 2.4, "hydrostatic_bulk_modulus_GPa": 86.2}, "ground_state": {"method": "r²SCAN", "program": "dft", "energy_above_hull_meV_per_atom": 65, "magnetic_order": "ferromagnetic", "kind_of_order_is_decided_in_this_method": false}, "notes_on_the_results": {"notes": ["With 2% less and more volume (steps of 0.02 in ln V), and the shape and atoms relaxed, in the same magnetic order, the pressure changes by +1.79 and −1.66 GPa, which is a bulk modulus of 86.2 GPa. Each 1% of volume changes a by 0.30%, b by 0.30% and c by 0.47%, and the angles too.", "The integral of the spin density's size, which is 0.08 μB per atom, changes by −5.13% when squeezed and by +4.47% when stretched, so d ln m/d ln V is 2.40. The net moment changes by −0.031 and +0.025 μB per formula unit.", "The remaining notes are on the crystal's structure and ground state.", "The magnetic order is undecided, since a rougher run with opposed spins, which are slight within the atomic spheres, ended near or below parallel spins and wasn't followed up. DFT often gives a metal weak moments that the real one lacks, so this one's may not be real."]}, "run_times": {"this_property": ["r²SCAN relaxation in a fixed cell, 7 runs (20 atoms, 216 k-points, spin-polarised): from 98 s (3 steps) to 3.0 min (5 steps) on 16 vCPUs (AMD EPYC), summing to 16 min."]}}